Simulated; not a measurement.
{"formula": "CrP2Se6", "space_group": "R3", "property": "shifts of the vibrations at Γ with pressure", "method": {"name": "harmonic modes at Γ, from force constants by displacements in r²SCAN+rVV10, in cells with 2% less and more volume, with the shape and atoms relaxed, in the same magnetic order", "program": "The DFT code, with our own scripts for the modes and their slopes", "known_error": "In our only test on a metal, Sb, the slope was nearly twice the measured one, while in 14 insulators without moments, half of 62 measured slopes, all under 10 cm⁻¹ per GPa, were met within 0.4."}, "notes": ["A Grüneisen parameter is −d ln ν/d ln V, and a slope is that times the frequency over the bulk modulus, both at zero pressure and 0 K.", "In our tests, two codes' Grüneisen parameters differed by up to 0.15 for lines above 170 cm⁻¹, and mostly by up to 0.4 for those from 90 to 150, and none under 90 was compared. For a line near 90 cm⁻¹ that pressure softens fast, they were −5.9 and −4.4.", "In our tests on 20 non-magnetic metals in r²SCAN, 1.5 times the k-points along each axis changed the highest line's Grüneisen parameter by 3% or less in 18, and by 10 and 14% in the other two.", "The k-points can move a metal's low modes far: in our tests a denser mesh raised one by half in one metal, and made a large imaginary one real in another.", "The remaining notes are on the crystal's structure and ground state.", "Without a U, r²SCAN+rVV10 can turn an insulating sulfide or selenide with moments into a metal, as r²SCAN did GaV₄S₈ in our tests, though most such metals had no gap in HSE06 either.", "r²SCAN+rVV10 can give a metal moments that are too large, or that the real one lacks, and can choose the wrong order."], "caution": "Some of these results are doubtful; see the notes after them.", "structure": {"cell": {"a": 6.158, "c": 19.956}, "sites": [["Cr", "3a", 0, 0, 0], ["P", "3a", 0, 0, 0.2776], ["P", "3a", 0, 0, 0.3872], ["Se", "9b", 0.0027, 0.31, 0.0832], ["Se", "9b", 0.002, 0.6941, 0.916]], "relaxed_in": "r²SCAN+rVV10", "starting_structure": "a calculated one from the Alexandria database"}, "values": {"highest_mode_slope_cm-1_per_GPa": -5.6, "highest_mode_gruneisen_parameter": -0.22, "least_gruneisen_parameter_of_modes_from_50_cm-1": -0.22, "modes": [{"frequency_cm-1": 61, "symmetry": "E", "allowed_in": "Raman and infrared", "gruneisen_parameter": 0.6, "slope_cm-1_per_GPa": 1.7, "kinetic_energy_and_motion": "Se 98%; bends P₂Se₆ groups"}, {"frequency_cm-1": 86, "symmetry": "A", "allowed_in": "Raman and infrared", "gruneisen_parameter": 0.5, "slope_cm-1_per_GPa": 2.2, "kinetic_energy_and_motion": "Se 94%; turns P₂Se₆ groups"}, {"frequency_cm-1": 88, "symmetry": "A", "allowed_in": "Raman and infrared", "gruneisen_parameter": 0.6, "slope_cm-1_per_GPa": 2.6, "kinetic_energy_and_motion": "Se 100%; bends P₂Se₆ groups"}, {"frequency_cm-1": 98, "symmetry": "E", "allowed_in": "Raman and infrared", "gruneisen_parameter": 0.6, "slope_cm-1_per_GPa": 2.9, "kinetic_energy_and_motion": "Se 94%; bends P₂Se₆ groups"}, {"frequency_cm-1": 127, "symmetry": "E", "allowed_in": "Raman and infrared", "gruneisen_parameter": 0.1, "slope_cm-1_per_GPa": 0.8, "kinetic_energy_and_motion": "Se 92%; bends P₂Se₆ groups"}, {"frequency_cm-1": 136, "symmetry": "E", "allowed_in": "Raman and infrared", "gruneisen_parameter": 0.2, "slope_cm-1_per_GPa": 1.5, "kinetic_energy_and_motion": "Se 83%; bends P₂Se₆ groups"}, {"frequency_cm-1": 142, "symmetry": "A", "allowed_in": "Raman and infrared", "gruneisen_parameter": 0.2, "slope_cm-1_per_GPa": 1.6, "kinetic_energy_and_motion": "Se 57%, P 31%; bends P₂Se₆ groups"}, {"frequency_cm-1": 154, "symmetry": "A", "allowed_in": "Raman and infrared", "gruneisen_parameter": 0.6, "slope_cm-1_per_GPa": 4.6, "kinetic_energy_and_motion": "Se 99%; bends P₂Se₆ groups"}, {"frequency_cm-1": 159, "symmetry": "E", "allowed_in": "Raman and infrared", "gruneisen_parameter": 0.1, "slope_cm-1_per_GPa": 0.9, "kinetic_energy_and_motion": "Se 94%; bends P₂Se₆ groups"}, {"frequency_cm-1": 208, "symmetry": "A", "allowed_in": "Raman and infrared", "gruneisen_parameter": 0.36, "slope_cm-1_per_GPa": 3.8, "kinetic_energy_and_motion": "Se 98%; stretches P–Se symmetrically"}, {"frequency_cm-1": 214, "symmetry": "E", "allowed_in": "Raman and infrared", "gruneisen_parameter": 0.71, "slope_cm-1_per_GPa": 7.7, "kinetic_energy_and_motion": "Cr 76%, Se 23%; stretches Cr–Se"}, {"frequency_cm-1": 257, "symmetry": "A", "allowed_in": "Raman and infrared", "gruneisen_parameter": 0.2, "slope_cm-1_per_GPa": 2.7, "kinetic_energy_and_motion": "Cr 51%, Se 38%; stretches Cr–Se"}, {"frequency_cm-1": 288, "symmetry": "A", "allowed_in": "Raman and infrared", "gruneisen_parameter": -0.04, "slope_cm-1_per_GPa": -0.6, "kinetic_energy_and_motion": "P 47%, Se 30%, Cr 23%; stretches P–Se symmetrically"}, {"frequency_cm-1": 416, "symmetry": "E", "allowed_in": "Raman and infrared", "gruneisen_parameter": 0.05, "slope_cm-1_per_GPa": 1.2, "kinetic_energy_and_motion": "P 83%, Se 16%; stretches P–Se antisymmetrically"}, {"frequency_cm-1": 423, "symmetry": "E", "allowed_in": "Raman and infrared", "gruneisen_parameter": 0.18, "slope_cm-1_per_GPa": 3.9, "kinetic_energy_and_motion": "P 81%, Se 19%; stretches P–Se antisymmetrically"}, {"frequency_cm-1": 492, "symmetry": "A", "allowed_in": "Raman and infrared", "gruneisen_parameter": -0.22, "slope_cm-1_per_GPa": -5.6, "kinetic_energy_and_motion": "P 98%; stretches P–P"}], "bulk_modulus_GPa": 20, "percent_change_of_axes_for_1_percent_of_volume": {"a": 0.17, "c": 0.67}}, "ground_state": {"method": "r²SCAN+rVV10", "program": "dft", "energy_above_hull_meV_per_atom": 22, "magnetic_order": "ferromagnetic"}, "notes_on_the_results": {"notes": ["If it's really a metal, free electrons largely hide the infrared lines.", "A separate calculation of its harmonic spectrum, by frozen waves, found no imaginary mode at its own wavevectors."]}, "run_times": {"this_property": ["r²SCAN+rVV10 relaxation in a fixed cell, 5 runs (9 atoms, 448 k-points, spin-polarised): from 30 s (1 step) to 76 s (5 steps) on 16 vCPUs (AMD EPYC), summing to 4.6 min.", "r²SCAN+rVV10 finite-difference Γ-point phonons with their ground state, 3 runs (9 atoms, 448 k-points, spin-polarised): 31 to 41 min each on 16 vCPUs (Intel Xeon), summing to 1.9 h.", "Together these used 31 vCPU-hours."]}}